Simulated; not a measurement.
{"subject": "Diffusion of one O adatom on monolayer WSe₂", "series": ["Adatoms on monolayer WSe₂, in which the adatom changes", "O adatoms on free-standing monolayers, in which the monolayer changes"], "substrate": "The cell has W₁₆Se₃₂ and one adatom, in 13.20 × 13.20 Å at 60°, and is 18.8 Å high. The sheet is free-standing, with no atom held, and its unstrained r²SCAN+rVV10 lattice constant is 3.299 Å. The clean slab was relaxed in each semilocal method, also from one random shake, which found nothing lower by over 0.02 eV.", "method": {"r²SCAN+rVV10": "Plane-wave PAW in the DFT code, with a cutoff of 570 eV (the middle of a smooth one), 2 × 2 k-points centred on Γ, Gaussian smearing of 0.01 eV extrapolated to zero, and a dipole correction. Spin is collinear, with a free moment. Each site and saddle is converged to 0.03 eV/Å on DFT's own forces, and each saddle's DFT curvature along its path is negative or nearly zero, unless a doubt says otherwise. Forces had an SCF tolerance of 1e-6 eV an atom, which is looser than the default. Each energy had the default, and the program's search for lower electronic states.", "rev-vdW-DF2": "Converged in the same way at its own lattice constant (+0.2%), with a cutoff of 510 eV. Its points began at r²SCAN+rVV10's, and it had no search of its own for other sites or paths.", "PBEsol": "Converged in the same way at its own lattice constant (-0.9%), with a cutoff of 510 eV. Its points began at r²SCAN+rVV10's, and it had no search of its own for other sites or paths.", "HSE06+D3(BJ)": "Single points on r²SCAN+rVV10's structures, at 510 eV, with the search for lower electronic states. D3 has its published weights, under which its coefficients can jump along a path, so the barriers are HSE06's without it. Only each route's highest saddle was repeated.", "search": "The learned potential PET-MAD-S v1.6.0, corrected to this case's 37 r²SCAN+rVV10 points, proposed the structures. From 6 unlike places it found 4 sites and traced 6 paths between sites. Exchange with the surface's atoms isn't covered. Every energy here is DFT's, but which sites a saddle joins, and the stability of each point in other directions, rest on that corrected potential.", "left_out": "The energies have no zero-point or thermal part, and no spin–orbit coupling. The cell is neutral, and the surface has no defects but those named."}, "known_errors": ["Against 87 measured barriers on flat faces, mostly of metals, r²SCAN+rVV10's median error is 26% (0.08 eV), more often too high than too low, which misses our mark of 20%. Between cases that share an adatom or a substrate and differ by over 0.1 eV, it has the right order in 169 of 186 pairs, with a mean error of 47% of the mean difference. The measurements have errors too, and those of different laboratories sometimes differ severalfold. Only 9 of them aren't on metals (Ge(001), Si(001), TiO2(110), graphene), and there the median error is 31% (0.09 eV), or 26% in PBEsol.", "Against 26 measured adsorption energies of metal atoms, nearly all on metals, r²SCAN+rVV10's median error is 26% (0.53 eV; always guessing the measured median gives 15%), and it binds too strongly in 21. That misses our mark of 10%.", "A harder search from other starts, begun on another potential, was made for 10 random cases of this sort. It changed 1 of 8 barriers by over 0.03 eV (+0.03 eV), and 1 more had a value in only one of the searches. Rearranged structures are only met by chance, and it met one over 0.1 eV below the usual search's lowest in none of those cases. In one its lowest site was 0.4 eV (15%) higher.", "In 5 random cases on sheets, a wider cell changed barriers by a mean of 0.01 eV (2% of their mean size) and at most 0.02 eV, and adsorption energies by a mean of 0.03 eV (1% of their mean size) and at most 0.08 eV. In 1 case the larger cell gave no barrier."], "meanings": "An adsorption energy is from the clean slab and the free atom, and is negative where the atom binds. A barrier for hopping is the highest saddle on the lowest route that was found from the adatom's lowest site to a copy of it, less that site's energy. A structure counts as rearranged, and not as a site, if an atom of the slab has left its place, or if the adatom lies over 2 Å below where it would touch the slab from above (by covalent radii).", "energies_eV": {"barrier for hopping, in the easiest direction": {"r²SCAN+rVV10": 2.374, "rev-vdW-DF2": 2.169, "PBEsol": 2.153, "HSE06": 2.486}, "adsorption energy": {"r²SCAN+rVV10": -3.16, "rev-vdW-DF2": -3.528, "PBEsol": -3.6, "HSE06+D3(BJ)": -2.728}}, "agreement_between_methods": ["The barrier for hopping spans 0.333 eV among these 4 methods, or 15% of their mean size.", "The adsorption energy spans 0.872 eV among these 4 methods, or 27% of their mean size.", "They agree on the sign of each energy that more than one of them gives."], "rates_per_second": {"about": "At 25, 100, 250 and 400 °C, for crossing one copy of that saddle from the site that its barrier counts from, by transition-state theory with no tunnelling or recrossing. Every method takes r²SCAN+rVV10's prefactors, which treat the adatom alone, on a held slab, as a quantum harmonic oscillator. The prefactors haven't been checked against measurements, and an error of 0.1 eV in a barrier changes a rate 49-fold at 25 °C and 5.6-fold at 400 °C.", "hopping, in the easiest direction": {"prefactor": "3.5e13, 2.9e13, 2.5e13, 2.4e13 (from vibrations of 12.2, 21.6 and 21.6 THz at the site, and 13.2 and 20.3 THz across the saddle)", "r²SCAN+rVV10": "2.6e-27, 2.5e-19, 3.4e-10, 4.0e-5", "rev-vdW-DF2": "7.5e-24, 1.5e-16, 3.2e-8, 1.4e-3", "PBEsol": "1.4e-23, 2.5e-16, 4.6e-8, 1.8e-3", "HSE06": "3.3e-29, 7.8e-21, 2.8e-11, 5.8e-6", "fastest_over_slowest": "4.3e5, 3.1e4, 1.6e3, 3.1e2"}}, "routes_in_r²SCAN+rVV10": {"barrier for hopping, in the easiest direction": "Routes of this height span the whole plane. On the corrected potential one of them has 1 move, of 3.3 Å, and advances by (-3.3, 0.0) Å."}, "sites_and_saddles_in_r²SCAN+rVV10": {"lowest site": {"place": "a hexagon's centre", "nearest_neighbours_A": "3 W at 1.98", "height_over_the_clean_slab's_outermost_atom_A": -1.67, "most_displaced_atom_of_the_slab": "Se, by 0.13 Å", "adatom's_Bader_charge_e": -1.19, "adatom's_Hirshfeld_moment_muB": 0.0, "highest_filled_and_lowest_empty_level_at_the_sampled_k_points_from_the_vacuum_eV": {"r²SCAN+rVV10": [-5.53, -3.69], "HSE06+D3(BJ)": [-5.69, -3.45]}, "atoms_around_the_adatom_A": "O 0.00 0.00 0.00; W 0.00 -1.98 0.00; W 1.72 0.99 0.00; W -1.72 0.99 0.00; Se -1.76 -1.01 -1.70; Se 1.76 -1.01 -1.70; Se 0.00 2.03 -1.70; Se -1.75 -1.01 1.71; Se 0.00 2.03 1.71; Se 1.76 -1.01 1.71; W 3.35 -1.94 0.00; W 0.00 3.87 0.00; W -3.35 -1.94 0.00; Se 0.00 -3.83 -1.70; Se -3.32 1.91 -1.70; Se 3.32 1.91 -1.70; Se 3.31 1.91 1.70; Se 0.00 -3.83 1.70; Se -3.31 1.91 1.70"}, "saddle of the hop": {"energy_over_the_lowest_site_eV": 2.374, "place": "beneath the surface", "nearest_neighbours_A": "1 W at 1.94, 1 W at 2.02", "height_over_the_clean_slab's_outermost_atom_A": -2.49, "most_displaced_atom_of_the_slab": "Se, by 0.69 Å", "adatom's_Bader_charge_e": -1.05, "adatom's_Hirshfeld_moment_muB": 0.0, "highest_filled_and_lowest_empty_level_at_the_sampled_k_points_from_the_vacuum_eV": {"r²SCAN+rVV10": [-4.84, -3.96], "HSE06+D3(BJ)": [-4.94, -3.75]}, "adatom's_rough_share_of_the_motion_along_the_path": 0.75, "atoms_around_the_adatom_A": "O 0.00 0.00 0.00; W -0.94 1.40 0.96; W 0.54 -1.84 0.62; Se -1.19 -1.25 -1.23; Se 0.68 2.37 -0.83; Se 2.36 -0.74 -0.90; Se -1.03 -0.75 2.42; W 2.29 1.30 0.78; Se 2.17 -0.72 2.33; W -2.71 -1.73 0.79; Se -2.58 2.12 -0.80; Se 0.74 2.25 2.57; Se 0.68 -3.77 -0.93"}}, "clean_surface": {"band_edges_on_a_Γ_centred_3x3_mesh_from_the_vacuum_eV": {"r²SCAN+rVV10": [-5.35, -3.64], "HSE06+D3(BJ)": [-5.48, -3.44]}, "the_same_at_the_k_points_of_the_adatom's_runs,_which_can_miss_the_edges": {"r²SCAN+rVV10": [-5.51, -3.41], "HSE06+D3(BJ)": [-5.66, -3.18]}}, "free_atom": {"moment_muB": {"r²SCAN+rVV10": 2.0, "rev-vdW-DF2": 2.0, "PBEsol": 2.0, "HSE06+D3(BJ)": 2.0}}, "notes_on_the_results": {"doubts": ["The saddle of the hop lies beneath the surface."]}, "run_times": ["r²SCAN+rVV10 scan of a sheet's lattice constant in the DFT code (3 atoms): 15 s on 8 vCPUs (AMD EPYC).", "r²SCAN+rVV10 relaxation of a clean slab (48 atoms): 190 s on 16 vCPUs (AMD EPYC).", "search for sites and paths on the learned potential PET-MAD-S v1.6.0 (49 atoms): 159 s on 8 vCPUs (AMD EPYC).", "r²SCAN+rVV10 single points that steer the search in the DFT code, 9 runs (49 atoms): 153 to 396 s each on 16 vCPUs (AMD EPYC, AMD EPYC 9755, Intel Xeon, Intel Xeon 6975P-C).", "search for sites and paths on the learned potential PET-MAD-S v1.6.0, corrected to the DFT points so far, 5 runs (49 atoms): 343 to 636 s each on 8 vCPUs (AMD EPYC, Intel Xeon).", "r²SCAN+rVV10 points that settle a minimum, and its search for lower states, in the DFT code (49 atoms): 889 s on 16 vCPUs (Intel Xeon Platinum 8488C).", "r²SCAN+rVV10 points that settle a saddle, and its search for lower states, in the DFT code, 3 runs (49 atoms): 694 to 3,874 s each on 16 vCPUs (AMD EPYC, AMD EPYC 9755, Intel Xeon).", "r²SCAN+rVV10 single point of a clean slab, with the search for lower states, in the DFT code (48 atoms): 533 s on 16 vCPUs (Intel Xeon 6975P-C).", "r²SCAN+rVV10 states of a free atom in the DFT code (1 atoms): 51 s on 8 vCPUs (AMD EPYC).", "r²SCAN+rVV10 single point of a clean slab, for its band edges, in the DFT code (48 atoms): 8 s on one H200.", "r²SCAN+rVV10 single points for the adatom's vibrations in the DFT code, 2 runs (49 atoms): 163 to 286 s each on 16 vCPUs (Intel Xeon).", "rev-vdW-DF2 scan of a sheet's lattice constant in the DFT code (3 atoms): 22 s on 8 vCPUs (AMD EPYC).", "rev-vdW-DF2 relaxation of a clean slab, 2 runs (48 atoms): 28 to 226 s each on 16 vCPUs (Intel Xeon).", "rev-vdW-DF2 single point of a clean slab, with the search for lower states, in the DFT code (48 atoms): 130 s on 16 vCPUs (AMD EPYC 9755).", "rev-vdW-DF2 states of a free atom in the DFT code (1 atoms): 38 s on 8 vCPUs (AMD EPYC).", "rev-vdW-DF2 points that settle a minimum, and its search for lower states, in the DFT code (49 atoms): 579 s on 16 vCPUs (Intel Xeon).", "rev-vdW-DF2 points that settle a saddle, and its search for lower states, in the DFT code (49 atoms): 182 s on 16 vCPUs (AMD EPYC).", "PBEsol scan of a sheet's lattice constant in the DFT code (3 atoms): 18 s on 8 vCPUs (AMD EPYC).", "PBEsol relaxation of a clean slab, 2 runs (48 atoms): 20 to 72 s each on 16 vCPUs (AMD EPYC, Intel Xeon).", "PBEsol single point of a clean slab, with the search for lower states, in the DFT code (48 atoms): 163 s on 16 vCPUs (Intel Xeon).", "PBEsol states of a free atom in the DFT code (1 atoms): 16 s on 8 vCPUs (AMD EPYC).", "PBEsol points that settle a minimum, and its search for lower states, in the DFT code (49 atoms): 349 s on 16 vCPUs (Intel Xeon).", "PBEsol points that settle a saddle, and its search for lower states, in the DFT code (49 atoms): 476 s on 16 vCPUs (Intel Xeon).", "HSE06+D3(BJ) single point of a clean slab, with the search for lower states, in the DFT code (48 atoms): 43 s on one H100.", "HSE06+D3(BJ) states of a free atom in the DFT code (1 atoms): 41 s on 8 vCPUs (AMD EPYC).", "HSE06+D3(BJ) single point of a clean slab, for its band edges, in the DFT code (48 atoms): 103 s on 32 vCPUs (AMD EPYC 9755).", "HSE06+D3(BJ) single points, with the search for lower states, in the DFT code (49 atoms): 94 s on one H100."]}